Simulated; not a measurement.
{"formula": "MgPdZnIn", "space_group": "Pmmm", "property": "optical response and colour of a metal", "method": {"name": "r²SCAN", "program": "dft", "known_error": "In our tests on 21 metals, its reflectance near 633 nm missed the measured one by 4 percentage points in the median, but by 19 to 28 in copper, TiN and AuAl₂, and in an earlier test by 38 in VN."}, "notes": ["The spectrum is that of independent particles, without local fields or spin–orbit coupling. The free electrons' damping isn't calculated, but taken as 0.1 eV. The transitions between bands are smeared by 0.1 eV, and their lifetimes, which would smooth peaks and dips, are left out.", "A reflectance is a flat surface's at normal incidence, and the colour is that of its mirror reflection in daylight. They and ε are means over polarisations. The film is free-standing and has that mean ε, and the sunlight is AM1.5G. The sphere is far smaller than the wavelength, and a value for a range is a mean over photon energy.", "The lowest plasmon is taken as the first energy at which ε₁ rises through zero with an ε₂ under 2, or under 5 if that zero is sharp. The strongest peak of energy loss can lie far higher. Over 8 eV ε₁ often grazes zero, so the plasmon can be many eV wide, and another zero could have counted. Its energy hasn't been tested against measurement."], "structure": {"cell": {"a": 3.701, "b": 4.269, "c": 4.334}, "sites": [["Mg", "1a", 0, 0, 0], ["Pd", "1f", 0.5, 0.5, 0], ["Zn", "1d", 0.5, 0, 0.5], ["In", "1g", 0, 0.5, 0.5]], "relaxed_in": "r²SCAN", "starting_structure": "a calculated one from the Alexandria database"}, "values": {"unscreened_plasma_energy_of_free_electrons_eV": 7.75, "least_unscreened_plasma_energy_over_polarisations_eV": 7.04, "polarisation_of_plasmon_and_onset": "along a", "lowest_plasmon_eV": 12.57, "interband_onset_eV": null, "reflectance_percent": {"450 nm": 65, "550 nm": 68, "633 nm": 75, "650 nm": 75}, "permittivity_at_633_nm": {"ε1": -18, "ε2": 15}, "interband_ε2": {"0.5 eV": 39, "0.75 eV": 26, "1 eV": 32, "1.25 eV": 30, "1.5 eV": 25, "2 eV": 14, "3 eV": 9.4, "5 eV": 4.8}, "plasmonic_quality_−ε1/ε2_at_633_nm": 1.2, "colour_CIELAB": {"L*": 87, "a*": 3, "b*": 3, "C*": 5}, "sunlight_absorbed_by_an_opaque_piece_percent": 25, "daylight_through_a_10_nm_film_percent": 26, "width_of_hyperbolic_range_eV": 0.0, "absorption_of_a_small_sphere_in_water_um2_per_um3": {"400 to 700 nm": 15, "700 to 1350 nm": 3.1}, "mean_interband_ε2_from_800_to_2500_nm": 29}, "ground_state": {"method": "r²SCAN", "program": "dft", "energy_above_hull_meV_per_atom": 115, "magnetic_order": "none"}, "notes_on_the_results": {"notes": ["The free electrons' plasma energy is 7.75 eV (8.4 along a, 7.7 along b and 7.0 along c). The plasmon is given for light polarised along a, where the crystal conducts best. With the transitions between bands, the lowest plasmon lies at 12.57 eV, where that polarisation's ε₁ rises through zero and ε₂, with the free electrons' part, is 0.92.", "Up to 8 eV, the mean ε₂ of the transitions between bands has a local peak of 33 at 1.1 eV. For light polarised along a, the ε₂ of the transitions between bands is already over 1 at 0.3 eV, the lowest energy that is looked at, so no onset is given. A clear window, in which it stays under 1 just above the plasmon, is looked for only where the plasmon lies under 5 eV.", "At 633 nm, by axis, ε is −25 + 15i along a, −13 + 17i along b and −15 + 14i along c. Depending on the polarisation, it reflects 83% along a, 70% along b and 73% along c, a contrast of 13 points.", "The absorption of a small sphere of it in water has no strong, clear peak between 0.5 and 5 eV, but rises to 111 μm² per μm³ by 5 eV. The sphere's plasmon needs ε₁ near −3.5 and a small ε₂."]}, "run_times": {"this_property": ["r²SCAN single point with independent-particle optics (4 atoms, 784 k-points, 392-point k-mesh for the optics, 55 bands, k·p interpolation between the k-points): 38 s on 4 vCPUs (Intel Xeon)."]}}